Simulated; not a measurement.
{"formula": "CePdCl6", "space_group": "P-1", "property": "electric field gradients and quadrupole couplings", "method": {"name": "r²SCAN+rVV10", "program": "dft", "known_error": "In our tests on 74 crystals, 83 quadrupole couplings of various elements lay typically 10% from the measured ones, and within 25% four times in five, though small ones can be far off."}, "notes": ["The gradients are for atoms at rest. Vzz is the tensor's principal value of largest size. A coupling is the size of eQVzz/h, for the isotope's tabulated quadrupole moment Q (Stone, IAEA, INDC(NDS)-0833, 2021). A site's number counts its element's sites in the structure's order.", "Spin–orbit coupling is left out, which can move the gradients at and beside Ce. In our tests it moved some heavy elements' by next to nothing, and Bi's in Bi₂Se₃ by over half."], "caution": "The crystal's structure or ground state is in some doubt; see the notes after the results.", "values": {"sites": {"Ce": {"Vzz_1e21_V_per_m2": null}, "Pd": {"Vzz_1e21_V_per_m2": null}, "Cl1": {"Vzz_1e21_V_per_m2": 4.26, "asymmetry": 0.21, "Vzz_axis": "at 15° to its shortest bond (to Ce)", "isotope": "35Cl", "quadrupole_coupling_size_MHz": 8.42, "highest_NQR_line_MHz": 4.24}, "Cl2": {"Vzz_1e21_V_per_m2": 17.0, "asymmetry": 0.21, "Vzz_axis": "towards a neighbouring Pd", "isotope": "35Cl", "quadrupole_coupling_size_MHz": 33.5, "highest_NQR_line_MHz": 16.9}, "Cl3": {"Vzz_1e21_V_per_m2": 17.4, "asymmetry": 0.39, "Vzz_axis": "towards a neighbouring Pd", "isotope": "35Cl", "quadrupole_coupling_size_MHz": 34.3, "highest_NQR_line_MHz": 17.6}}}, "structure": {"cell": {"a": 6.029, "b": 6.719, "c": 6.957, "alpha": 55.95, "beta": 67.89, "gamma": 90}, "sites": [["Ce", "1a", 0, 0, 0], ["Pd", "1e", 0.5, 0.5, 0], ["Cl", "2i", -0.049, 0.7739, 0.4561], ["Cl", "2i", 0.2816, 0.4419, 0.8151], ["Cl", "2i", 0.4341, 0.8918, 0.8318]], "relaxed_in": "r²SCAN+rVV10", "starting_structure": "a calculated one from the Alexandria database"}, "ground_state": {"method": "r²SCAN+rVV10", "program": "dft", "energy_above_hull_meV_per_atom": 91, "magnetic_order": "none"}, "notes_on_the_results": {"notes": ["In 10²¹ V/m², Vzz comes out as −16.5 (asymmetry 0.12) at Ce. That isn't given as a value, since the f shell may be partly filled, and this calculation can't be relied on for which of its orbitals are filled.", "In 10²¹ V/m², Vzz comes out as −25.0 (asymmetry 0.02) at Pd. That isn't given as a value, since it's what is left of large parts that cancel, on which our codes have disagreed.", "By Löwdin's projections, Cl1's p orbital along the axis of Vzz holds 1.70 electrons, and the two across it 1.81 each on average; Cl2's p orbital along the axis of Vzz holds 1.60 electrons, and the two across it 1.86 each on average; Cl3's p orbital along the axis of Vzz holds 1.60 electrons, and the two across it 1.86 each on average. These counts move charge from anions to cations, so they compare only between sites with like neighbours, and to about 0.03 electron. In our tests such counts followed large changes of a gradient, but not always those of about 10%.", "The remaining notes are on the crystal's structure and ground state.", "The crystal's relaxation moved far from the starting structure.", "In our tests on compounds of Rh, Ir, Pd, Pt or Au with oxygen or a halogen, so narrow a gap in r²SCAN+rVV10 was typically 45 to 65% narrower than HSE06's, which may itself be too wide."]}, "run_times": {"this_property": ["r²SCAN+rVV10 single point with electric field gradients (8 atoms, 180 k-points): 38 s on 16 vCPUs (Intel Xeon).", "r²SCAN+rVV10 single point (8 atoms, 180 k-points): 37 s on 16 vCPUs (Intel Xeon).", "Together these used 20 vCPU-minutes."]}}